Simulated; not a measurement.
{"formula": "ZnSeO4", "space_group": "Cmcm", "property": "band gap under pressure", "method": {"name": "r²SCAN, from cells of slightly less and more volume with the shape and atoms relaxed, at 0 K", "program": "dft", "known_error": "In our tests of r²SCAN on nine mostly stiff crystals without moments, the gap's dE/d ln V was on average 1.0 eV from the measured one and its dE/dP 7 meV per GPa, though a soft crystal's error per GPa can be many times that."}, "notes": ["The remaining notes are on the crystal's structure and ground state.", "The gap in r²SCAN is typically 20 to 30% too narrow, by our tests."], "structure": {"cell": {"a": 5.482, "b": 8.143, "c": 6.526}, "sites": [["Zn", "4a", 0, 0, 0], ["Se", "4c", 0, 0.3509, 0.25], ["O", "8f", 0, 0.2437, 0.0391], ["O", "8g", 0.2456, 0.4723, 0.25]], "relaxed_in": "r²SCAN", "starting_structure": "a calculated one from the Open Quantum Materials Database"}, "values": {"gap_slope_with_pressure_meV_per_GPa": 21.2, "gap_slope_with_log_volume_eV": -1.4, "least_direct_gap_slope_with_log_volume_eV": -2.85, "hydrostatic_bulk_modulus_GPa": 66.2}, "ground_state": {"method": "r²SCAN", "program": "dft", "energy_above_hull_meV_per_atom": 0, "band_gap_eV": 2.89, "magnetic_order": "none"}, "notes_on_the_results": {"notes": ["With 2% less and more volume (steps of 0.02 in ln V), and the shape and atoms relaxed, the pressure changes by +1.40 and −1.25 GPa, which is a bulk modulus of 66.2 GPa. Each 1% of volume changes a by 0.12%, b by 0.34% and c by 0.54%.", "The r²SCAN gap changes by +28 meV when squeezed and by −28 meV when stretched, so dE/d ln V is −1.40 eV and dE/dP is 21.2 meV per GPa.", "The least direct gap changes by +60 meV when squeezed and by −54 meV when stretched, so its dE/d ln V is −2.85 eV and its dE/dP is 43.1 meV per GPa."]}, "run_times": {"this_property": ["r²SCAN relaxation in a fixed cell, 6 runs (12 atoms, 320 k-points): from 8 s (2 steps) to 13 s (6 steps) on 16 vCPUs (AMD EPYC), summing to 62 s.", "r²SCAN single point with band energies, 3 runs (12 atoms, 60 k-points, bands at 54 k-points): 13 to 14 s each on 4 vCPUs (AMD EPYC), summing to 40 s.", "Together these used 19 vCPU-minutes."]}}